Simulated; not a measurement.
{"formula": "La4SiO8", "space_group": "Pnma", "property": "point defect", "of": {"defect": "interstitial H"}, "method": {"name": "r²SCAN supercell at one k-point, searched from several starting structures in PBEsol, corrected for its size, and set against HSE06's band edges", "program": "VASP 6.6.1, with our DFT code for the band edges and the permittivity, and pydefect 0.10.1 for the correction", "known_error": "Hydrogen's levels were 0.07 eV from measured ones on average in eight semiconductors, though in wide gaps it came out deep where a shallow state is also seen; formation energies were 0.5 eV off for Schottky and Frenkel pairs, nearly all in halides, and a like calculation of neutral oxygen vacancies was 0.8 eV off."}, "notes": ["Charges from +1 to −1 were calculated, in a supercell of 104 atoms whose images lie 9.6 Å apart. There, at one mean-value k-point, away from Γ, VASP relaxed eleven defect structures with PBEsol, and then, with r²SCAN, the best at each charge that the defect held. A relaxation stops, often at its first step in the second functional, once it is predicted to gain under 4 meV more in the first or 8 meV in the second, and that gain is counted. One that runs out of steps may have up to 50 meV left. The size correction (after Kumagai and Oba) uses a static permittivity of 15.2 to 19.7 by axis.", "Only its likeliest places were calculated, so a lower one may have been missed. Only the nearest neighbours are listed, so longer bonds may be left out. HSE06 often makes so wide a gap too narrow, by a few tenths of an eV or, in the widest, by over 2 eV, so levels may lie further from one edge or both than is given, and one just inside the true gap may be missed. The edges' error also passes into the formation energies of charged states, and of those with a shallow or localised carrier.", "The remaining notes are on the crystal's structure and ground state.", "The gap in r²SCAN is typically 20 to 30% too narrow, by our tests."], "caution": "Some of these results are doubtful; see the notes after them.", "structure": {"cell": {"a": 18.127, "b": 7.642, "c": 5.795}, "sites": [["La", "4c", 0.0095, 0.25, 0.0124], ["La", "4c", 0.2185, 0.25, 0.0275], ["La", "8d", 0.1053, 0.0085, 0.514], ["Si", "4c", 0.3082, 0.25, 0.4927], ["O", "4c", 0.1166, 0.25, 0.2592], ["O", "4c", 0.1246, 0.25, 0.7688], ["O", "4c", 0.3386, 0.25, 0.7605], ["O", "4c", 0.3764, 0.25, 0.3014], ["O", "8d", 0.0043, 0.5148, 0.26], ["O", "8d", 0.2409, 0.5747, 0.9328]], "relaxed_in": "r²SCAN", "starting_structure": "a guess, made by putting other elements into another crystal's structure, and relaxing or resizing it with learned potentials"}, "values": {"host_band_gap_eV": 5.7, "stable_charges": [1, -1], "transition_levels": [{"charges": "+1/-1", "above_valence_band_eV": 3.3, "below_conduction_band_eV": 2.4}], "formation_energy_with_fermi_level_at_valence_band_top_eV": {"+1": -1.8, "-1": 4.8}, "formation_energy_with_fermi_level_in_mid_gap_eV": 1.05, "growth_for_these_energies": {"favours_the_defect": "most", "chemical_potentials_from_elements_at_0_K_eV": {"H": -0.71}, "in_equilibrium_with": ["H₂ gas at 1000 K and 1 bar"]}}, "ground_state": {"method": "r²SCAN", "program": "our DFT code", "energy_above_hull_meV_per_atom": 0, "magnetic_order": "none"}, "notes_on_the_results": {"notes": ["Aligned by the mean electrostatic potential, HSE06's valence-band top lies 0.66 eV below r²SCAN's, and its conduction-band bottom 0.48 eV above r²SCAN's, whose gap is 4.56 eV with the supercell's settings. Unless it is said below, a deep level stays put while those edges move, so its depth changes by that edge's shift.", "The level (+1/−1) takes more than one electron at once (negative U), and there the charge 0 lies 1.28 eV higher.", "At a charge of +1, it has 1 O at 1.03 Å. At a charge of −1, it has 5 La at 2.39 to 2.90 Å and 6 O at 2.51 to 2.82 Å.", "Much of the conduction-band bottom lies on La, whose 4f levels r²SCAN misplaces, so the defect's levels are less sure than usual.", "With the Fermi level at the valence-band top, the formation energy is 2.78 eV at a charge of 0. By these runs that charge is never stable.", "H₂ is taken as no richer than at 1000 K and 1 bar, and all else is at 0 K. Steam and hydrogen's other gaseous compounds are counted only as solids at 0 K, so in a crystal that hydrogen reduces easily the true formation energy is higher. With the Fermi level less than 1.80 eV above the valence-band top, or less than 0.90 eV below the conduction-band bottom, its energy is below zero, so it would form until it had pushed the Fermi level back."]}, "run_times": {"this_property": ["Our DFT code, r²SCAN single point (52 atoms, 12 k-points): 14 s on 4 vCPUs (AMD EPYC).", "Our DFT code, HSE06 single point with band energies (52 atoms, 8 k-points, bands at 2 k-points): 5.4 min on 32 vCPUs (AMD EPYC).", "Our DFT code, r²SCAN single point with band energies (52 atoms, 30 k-points, bands at 4 k-points): 11 s on 16 vCPUs (AMD EPYC).", "Our DFT code, r²SCAN DFPT Γ-point phonons, permittivity and Born charges with their ground state (52 atoms, 12 k-points, further k-points of its own for the field's response): 3.9 min on 16 vCPUs (Intel Xeon).", "pydefect, finite-size charge corrections, 11 runs: 2 to 6 s each on 4 vCPUs, summing to 40 s.", "Its runs, timed or not, include those on the perfect crystal, and any on an element, but not those behind its hull of competing phases."]}}